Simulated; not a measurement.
{"formula": "Pb3EuI8", "space_group": "R-3m", "property": "magnetic ground state among collinear orders", "method": {"name": "r²SCAN+rVV10", "program": "dft", "known_error": "On compounds whose moments are Eu's in our tests, it told rightly whether a magnet has a net moment or is an antiferromagnet in 40 of 65, gave a net moment to 25 of the 51 antiferromagnets, and gave moments to all 6 that have no magnetic order. Its competing phases and elements may have used any of our builds. Put on one zero, their energies agreed within 0.13 meV per atom in nine of ten, but about one magnetic run in fifty ended in another state."}, "notes": ["The moments are spins alone, and a site's is that within a sphere whose radius is about 0.4 of its atom's shortest bond.", "A label such as I1 counts that element's sites, in the structure's order.", "The values with spin–orbit coupling rest on a further run, with no atom moved and the spins started along c. All the others leave it out.", "r²SCAN can make the volume of a compound of divalent Eu 5% too small.", "r²SCAN puts europium's filled 4f states too high, so the real gap may be much wider than r²SCAN's.", "With spin–orbit coupling a gap in r²SCAN+rVV10 is usually too narrow, so it needn't be nearer the real one than the gap without."], "caution": "Some of these results are doubtful; see the notes after them.", "structure": {"cell": {"a": 4.583, "c": 84.479}, "sites": [["Pb", "3a", 0, 0, 0], ["Pb", "6c", 0, 0, 0.0831], ["Eu", "3b", 0, 0, 0.5], ["I", "6c", 0, 0, 0.1885], ["I", "6c", 0, 0, 0.2724], ["I", "6c", 0, 0, 0.3555], ["I", "6c", 0, 0, 0.4385]], "relaxed_in": "r²SCAN+rVV10", "starting_structure": "a calculated one, made by putting other elements into a structure from the Materials Project or the Crystallography Open Database and relaxing it with the learned potential PET-OMat"}, "values": {"magnetic_order": "ferromagnetic", "kind_of_order_is_decided_in_this_method": false, "net_moment_μB_per_formula_unit": 7.0, "magnetisation_T": 0.16, "site_moments_μB": {"Eu": 6.93, "I1": -0.04}, "with_spin_orbit": {"sizes_of_spin_moments_μB": {"Eu": 6.88}, "net_spin_moment_μB_per_formula_unit": 6.94}, "without_it_on_the_same_k_points": {"sizes_of_spin_moments_μB": {"Eu": 6.93}, "net_spin_moment_μB_per_formula_unit": 7.0}, "list_of_orders": [{"order": "spins opposed in none of the Eu–Eu pairs at 4.58 Å and all at 28.28 Å", "energy_meV_per_magnetic_atom": 0.0}, {"order": "parallel spins", "energy_meV_per_magnetic_atom": 0}, {"order": "spins opposed in 1/3 of the Eu–Eu pairs at 4.58 Å and 5/6 at 28.28 Å", "energy_meV_per_magnetic_atom": 3.1}, {"order": "spins opposed in 2/3 of the Eu–Eu pairs at 4.58 Å and 2/3 at 28.28 Å", "energy_meV_per_magnetic_atom": 5.9}]}, "ground_state": {"method": "r²SCAN+rVV10", "program": "dft", "energy_above_hull_meV_per_atom": 3}, "notes_on_the_results": {"notes": ["By their coarse meshes of k-points, the list's energies can be several meV off.", "The magnetic order is undecided, since the lowest states are too close to rank with confidence. One of them has opposed spins and no net moment, and the values are for another.", "This is the lowest state found from five collinear starts. The list's distances and energies, per Eu, are from rougher runs with fewer k-points, on the structure relaxed from parallel spins. With the full k-points, and relaxed only where that promised a gain, the best other state lies within 0.1 meV per Eu of it. The list leaves out further states, from +5.9 up."]}}